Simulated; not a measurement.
{"formula": "Sr3Nd2UAs6", "space_group": "C2/m", "property": "effective masses", "method": {"name": "r²SCAN+rVV10 without spin–orbit coupling or phonons, as the bare bands' conductivity masses, averaged over each edge's carriers at 300 K", "program": "Our DFT code and BoltzTraP2 26.3.1"}, "notes": ["A carrier's mass is the harmonic mean over directions.", "The distance to the next band is the least at one k-point, among the states within 0.1 eV of the edge.", "A density-of-states mass gives the effective density of states at 300 K, and can lie under the conductivity mass where a band isn't parabolic.", "Real 4f levels, which are left out, can lie within the gap, and then take the place of a band edge.", "In reality an actinide's 5f bands are much changed by spin–orbit coupling and by correlation, which are left out, so the figures for any edge that is made of them are only a rough guide.", "Coordinates of k are in the reciprocal axes of the conventional cell.", "The remaining notes are on the crystal's structure and ground state.", "Nd is calculated as trivalent, with its 4f electrons held in the core, so their moment and levels are left out. Its PAW file is pslibrary's, regenerated with an added f projector that was set by agreement with VASP.", "With spin–orbit coupling a gap in r²SCAN+rVV10 is usually too narrow, so it needn't be nearer the real one than the gap without.", "The ground state's values with spin–orbit coupling are our DFT code's without it, plus the changes that VASP finds in r²SCAN, since our DFT code can't add it with our PAW files that hold 4f electrons in the core."], "caution": "Some of these results are doubtful; see the notes after them.", "structure": {"cell": {"a": 7.408, "b": 12.821, "c": 7.535, "beta": 109.19}, "sites": [["Sr", "2a", 0, 0, 0], ["Sr", "4g", 0, 0.3289, 0], ["Nd", "4h", 0, 0.166, 0.5], ["U", "2d", 0, 0.5, 0.5], ["As", "4i", 0.2641, 0, 0.7216], ["As", "8j", 0.2298, 0.3439, 0.7224]], "relaxed_in": "r²SCAN+rVV10", "starting_structure": "a calculated one from the Alexandria database"}, "values": {"electron_mass_mₑ": 16, "electron_masses_by_direction_mₑ": {"along b": 14, "at 5° from a": 16, "at 5° from the normal to the ab plane": 22}, "electron_density_of_states_mass_mₑ": 12, "effective_density_of_conduction_states_at_300_K_per_cm3": 1.1e+21, "conduction_bottom_at": "near k = (0.64, 0, −0.34)", "distance_to_the_next_conduction_band_eV": 0.13, "hole_mass_mₑ": 1.1, "hole_masses_by_direction_mₑ": {"at 4° from the normal to the bc plane": 0.69, "along b": 1.5, "at 4° from c": 1.8}, "hole_density_of_states_mass_mₑ": 3.0, "effective_density_of_valence_states_at_300_K_per_cm3": 1.3e+20, "valence_top_at": "zone-boundary point k = (0, 1, 0.5)", "distance_to_the_next_valence_band_eV": 0.16}, "ground_state": {"method": "r²SCAN+rVV10", "program": "our DFT code", "energy_above_hull_meV_per_atom": 36, "magnetic_order_without_4f_moments": "none"}, "notes_on_the_results": {"notes": ["The conduction band comes within 0.02 eV of its bottom at the zone-boundary point k = (0, 1, 0.5) too.", "HSE06 puts the conduction bottom at zone-boundary point k = (0, 1, 0), so the electrons' masses may differ from these.", "The remaining notes are on the crystal's structure and ground state.", "The ground state's band edges weren't searched for again with spin–orbit coupling, so its gap with that may be too wide.", "At its size, the gap in r²SCAN+rVV10 is typically 20 to 40% too narrow, by our tests, and can be under half the real one."], "on_the_method": {"known_error": "We have no test on bands as narrow as its electrons', whose masses depend strongly on the functional, and whose real carriers often hop as small polarons."}}, "run_times": {"this_property": ["Our DFT code, r²SCAN+rVV10 single point with band energies, 5 runs (12 atoms, 84 k-points): from 22 s (bands at 55 k-points) to 66 s (bands at 276 k-points) on 16 vCPUs (Intel Xeon), summing to 3.8 min.", "Our DFT code, r²SCAN+rVV10 single point with band energies (12 atoms, 84 k-points, bands at 1 k-point): 33 s on 4 vCPUs (Intel Xeon).", "BoltzTraP2, band interpolation and Boltzmann transport (12 atoms, 11 bands, 555 irreducible k-points): 10 s on 4 vCPUs (AMD EPYC).", "Together these used 63 vCPU-minutes."]}}